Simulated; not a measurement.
{"series": "CH2C(CH2)CH2O* + O* → CH2C(CH2)CHO* + OH*, on the clean faces of conductors", "what_changes": "the face", "about": "These values are gathered from the members' own records, and the series may have further members that aren't given here. A pair of members is compared in the methods that have both. The methods disagree on it if two put it in opposite orders, each by more than any stated margin, and it's otherwise too close to tell if one is within that margin. Signs are counted likewise. A percentage is null where the mean size is within the margin. Agreement between methods doesn't show that they're right.", "quantities": [{"quantity": "the reaction's energy, in eV", "methods_and_checks": ["Plane-wave PAW DFT. rev-vdW-DF2 made the structures and vibrations, from starts that learned potentials proposed, and r²SCAN+rVV10, optB88-vdW and RPBE are single points on those structures. optB88-vdW is close kin to rev-vdW-DF2, so their agreement shows little, and RPBE has no dispersion, so it binds large fragments too weakly. A star marks what is adsorbed. Each fragment is alone in its cell on a clean face, where a film that grows is crowded and rough. Energies are electronic, with no zero-point energy unless they say so. Against 9 binding energies of H, O and small molecules on Ru, Rh and Ir, derived from measurements, the mean absolute error was 0.33 eV (29% of the mean size) in rev-vdW-DF2, 0.49 (43%) in r²SCAN+rVV10, 0.33 (29%) in optB88-vdW and 0.29 (25%) in RPBE. In rev-vdW-DF2, all of them were too strong. RPBE's error is mostly that of NH₃ and two alkanes, which it binds too weakly or not at all. In rev-vdW-DF2, 7 differences between them of over 0.2 eV (0.61 on average) were 25% off, and 100% had the right sign. So rev-vdW-DF2 missed our pass mark (0.2 eV and 25%, with differences under 50% off and 85% right in sign). Trends between faces are barely tested. No measured case had a halogen, a precursor or a large ligand, or was on Mo or a compound."], "members": [{"member": "Ru(0001)", "rev-vdW-DF2": 0.35, "r²SCAN+rVV10": 0.44, "optB88-vdW": 0.27, "RPBE": 0.23}, {"member": "Ru(10-11)", "rev-vdW-DF2": 0.02, "r²SCAN+rVV10": -0.02, "optB88-vdW": 0.06, "RPBE": 0.14}], "agreement": {"margin": 0.05, "all methods but RPBE": {"on_each_member's_sign": {"agree": 1, "disagree": 0, "too_close_to_tell": 1}, "on_each_pair's_order": {"agree": 1, "disagree": 0}}, "all methods": {"on_each_member's_sign": {"agree": 1, "disagree": 0, "too_close_to_tell": 1}, "on_each_pair's_order": {"agree": 1, "disagree": 0}}, "r²SCAN+rVV10 against rev-vdW-DF2": {"on_each_member's_sign": {"agree": 1, "disagree": 0, "too_close_to_tell": 1}, "on_each_pair's_order": {"agree": 1, "disagree": 0}, "mean_difference": 0.025, "mean_absolute_difference_as_percent_of_the_mean_size": 35.1, "mean_absolute_difference_in_changes_between_members_as_percent_of_their_mean_size": 39.4}, "optB88-vdW against rev-vdW-DF2": {"on_each_member's_sign": {"agree": 1, "disagree": 0, "too_close_to_tell": 1}, "on_each_pair's_order": {"agree": 1, "disagree": 0}, "mean_difference": -0.02, "mean_absolute_difference_as_percent_of_the_mean_size": 32.4, "mean_absolute_difference_in_changes_between_members_as_percent_of_their_mean_size": 36.4}, "RPBE against rev-vdW-DF2": {"on_each_member's_sign": {"agree": 1, "disagree": 0, "too_close_to_tell": 1}, "on_each_pair's_order": {"agree": 1, "disagree": 0}, "mean_difference": 0.0, "mean_absolute_difference_as_percent_of_the_mean_size": 64.9, "mean_absolute_difference_in_changes_between_members_as_percent_of_their_mean_size": 72.7}}}, {"quantity": "the barrier, as the rise from the reactants to the highest of them, the top and the products, in eV", "methods_and_checks": ["Plane-wave PAW DFT. rev-vdW-DF2 made the structures and vibrations, from starts that learned potentials proposed, and r²SCAN+rVV10, optB88-vdW and RPBE are single points on those structures. optB88-vdW is close kin to rev-vdW-DF2, so their agreement shows little, and RPBE has no dispersion, so it binds large fragments too weakly. A star marks what is adsorbed. Each fragment is alone in its cell on a clean face, where a film that grows is crowded and rough. Energies are electronic, with no zero-point energy unless they say so. Against 15 barriers of small molecules on Ru, Rh, Ir and NiAl, derived from measurements (three are those of functionals that match molecular beams, one of them RPBE), the mean absolute error was 0.41 eV (46% of the mean size) in rev-vdW-DF2, 0.50 (55%) in r²SCAN+rVV10, 0.35 (39%) in optB88-vdW and 0.16 (18%) in RPBE. On average rev-vdW-DF2 put the 7 from the gas 0.56 eV (77%) too low, the 5 splittings on the surface 0.29 eV (31%) too low and the 3 recombinations 0.28 eV (22%) too high. In rev-vdW-DF2, 29 differences between them of over 0.2 eV (0.87 on average) were 58% off, and 86% had the right sign. So rev-vdW-DF2 missed our pass mark (0.2 eV and 25%, with differences under 50% off and 85% right in sign). RPBE met it. Trends between faces are barely tested. No measured case had a halogen, a precursor or a large ligand, or was on Mo or a silicide."], "members": [{"member": "Ru(0001)", "rev-vdW-DF2": 1.56, "r²SCAN+rVV10": 1.68, "optB88-vdW": 1.52, "RPBE": 1.47}, {"member": "Ru(10-11)", "rev-vdW-DF2": 1.6, "r²SCAN+rVV10": 1.78, "optB88-vdW": 1.57, "RPBE": 1.52}], "agreement": {"margin": 0.05, "all methods but RPBE": {"on_each_member's_sign": {"agree": 2, "disagree": 0}, "on_each_pair's_order": {"agree": 0, "disagree": 0, "too_close_to_tell": 1}}, "all methods": {"on_each_member's_sign": {"agree": 2, "disagree": 0}, "on_each_pair's_order": {"agree": 0, "disagree": 0, "too_close_to_tell": 1}}, "r²SCAN+rVV10 against rev-vdW-DF2": {"on_each_member's_sign": {"agree": 2, "disagree": 0}, "on_each_pair's_order": {"agree": 0, "disagree": 0, "too_close_to_tell": 1}, "mean_difference": 0.15, "mean_absolute_difference_as_percent_of_the_mean_size": 9.5, "mean_absolute_difference_in_changes_between_members_as_percent_of_their_mean_size": null}, "optB88-vdW against rev-vdW-DF2": {"on_each_member's_sign": {"agree": 2, "disagree": 0}, "on_each_pair's_order": {"agree": 0, "disagree": 0, "too_close_to_tell": 1}, "mean_difference": -0.035, "mean_absolute_difference_as_percent_of_the_mean_size": 2.2, "mean_absolute_difference_in_changes_between_members_as_percent_of_their_mean_size": null}, "RPBE against rev-vdW-DF2": {"on_each_member's_sign": {"agree": 2, "disagree": 0}, "on_each_pair's_order": {"agree": 0, "disagree": 0, "too_close_to_tell": 1}, "mean_difference": -0.085, "mean_absolute_difference_as_percent_of_the_mean_size": 5.4, "mean_absolute_difference_in_changes_between_members_as_percent_of_their_mean_size": null}}}]}